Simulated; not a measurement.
{"material": "amorphous Si₀.₆Al₀.₄O₁.₁N₀.₄₇ on GaN", "family": "amorphous insulators on GaN and silicon carbide", "design": {"channel": "GaN", "host": "Si", "guest": "Al", "share": 0.4, "nitrogen": 0.3}, "what": "one periodic stack of amorphous Si₀.₆Al₀.₄O₁.₁N₀.₄₇ and GaN(0001), with two interfaces", "formula": "Al20Ga120H18N146O60Si30", "method": "Quenched from the melt with the learned potential PET-MAD, and partly relaxed in r²SCAN with the channel's inner planes held. The barriers use this stack's line-up, HSE06 edges for the channel, and dielectric-dependent PBE0 edges for the vibrating glass. The channel is two mirrored halves, whose backs are capped with hydrogen and face each other across a gap.", "check_against_measurements": {"summary": "Barriers for holes were compared with 18 photoemission values from three groups, mostly of simple oxides on GaN. A change of insulator within one group's values was 0.63 eV off, against 1.03 eV for predicting no change, but among the metal oxides alone it was hardly better than predicting no change. Barriers for electrons failed the same check (1.6 eV off, no better than no change), and oxynitrides, the interface's own dipole and the other properties are unchecked.", "properties": {"barrier for holes": {"bar": "missed, with an error in a change of 0.63 eV, where 0.5 was allowed and predicting no change gives 1.03", "least_change_taken_as_resolved": "0.65 eV"}}, "failed": {"barrier for electrons": "an error in a change of 1.63 eV, against a bar of 0.50 and 1.60 for predicting no change"}}, "known_limit": "Against 12 measured cases on GaN and SiC, ten of this method's conduction edges were within about 0.8 eV, as often high as low. MgO's was about 3 eV too low, and that of an oxide of Al and Ti 1.5 eV too high. So a change in the barrier for electrons between insulators was no better than predicting none.", "caveats": ["By our own rule, a cell is partly crystallised if its cations' strongest Bragg peak is over half a perfect crystal's. Glassy ones have 0.15 to 0.4 of it, and some lie between.", "The hybrid's gaps of these glasses can miss those of real films by about 2 eV either way. Silica's is 9.9 eV against a measured 8.9 (Afanas'ev and Stesmans, 2000), and MgO's barriers on GaN are 2.3 eV for holes and 0.1 for electrons, against a measured 1.2 and 2.8 (Supardan and colleagues, 2019)."], "against_photoemission": "This very pair wasn't compared. In the check's SiO₂ on GaN, the barrier for holes is within 0.1 eV of the median of 2 series of measurements (whose values span 1.2 eV). Nitrogen moves the valence edge, and this design may miss by another amount.", "quench_ps": 13.8, "partly_crystallised": false, "strongest_bragg_peak_of_the_cations": 0.363, "barriers_ev": {"electrons": 2.986, "holes": 0.143}, "r2scan_gap_at_one_k_point_ev": 1.237, "largest_force_left_ev_angstrom": 0.071, "structure_from_learned_potential": {"lattice_angstrom": [[9.567, 5.524, 0.0], [-9.567, 5.524, 0.0], [0.0, 0.0, 45.592]], "sites_fractional": [["Ga", 0.9915, 0.4884, 0.6201], ["Ga", 0.164, 0.8315, 0.6151], ["Ga", 0.9993, 0.0064, 0.6147], ["Ga", 0.1691, 0.3335, 0.6141], ["Ga", 0.3308, 0.6623, 0.61], ["Ga", 0.3312, 0.1625, 0.6132], ["Ga", 0.5003, 0.4971, 0.6129], ["Ga", 0.66, 0.8351, 0.6162], ["Ga", 0.4926, 0.9938, 0.6152], ["Ga", 0.6627, 0.3361, 0.6139], ["Ga", 0.8411, 0.6892, 0.6177], ["Ga", 0.8239, 0.1606, 0.6172], ["N", 0.1576, 0.6587, 0.603], ["N", 0.33, 0.9947, 0.6004], ["N", 0.169, 0.1687, 0.6005], ["N", 0.3332, 0.4975, 0.599], ["N", 0.4955, 0.8328, 0.5999], ["N", 0.4983, 0.3306, 0.5994], ["N", 0.6659, 0.6703, 0.6025], ["N", 0.8275, 0.9978, 0.6013], ["N", 0.6592, 0.1649, 0.6022], ["N", 0.8334, 0.5081, 0.6045], ["N", 0.0083, 0.8424, 0.5992], ["N", 0.9956, 0.327, 0.6023], ["Ga", 0.1636, 0.6653, 0.5588], ["Ga", 0.3328, 0.9988, 0.5579], ["Ga", 0.1666, 0.1665, 0.5579], ["Ga", 0.3331, 0.4987, 0.5569], ["Ga", 0.5008, 0.8343, 0.5575], ["Ga", 0.4999, 0.3328, 0.5573], ["Ga", 0.6677, 0.668, 0.559], ["Ga", 0.8326, 0.9999, 0.5587], ["Ga", 0.6659, 0.1662, 0.5586], ["Ga", 0.8346, 0.5024, 0.5599], ["Ga", 0.0011, 0.8345, 0.5576], ["Ga", 0.999, 0.3326, 0.5592], ["N", 0.0, 0.5, 0.5444], ["N", 0.1667, 0.8333, 0.5444], ["N", 0.0, 0.0, 0.5444], ["N", 0.1667, 0.3333, 0.5444], ["N", 0.3333, 0.6667, 0.5444], ["N", 0.3333, 0.1667, 0.5444], ["N", 0.5, 0.5, 0.5444], ["N", 0.6667, 0.8333, 0.5444], ["N", 0.5, 0.0, 0.5444], ["N", 0.6667, 0.3333, 0.5444], ["N", 0.8333, 0.6667, 0.5444], ["N", 0.8333, 0.1667, 0.5444], ["Ga", 0.0, 0.5, 0.5015], ["Ga", 0.1667, 0.8333, 0.5015], ["Ga", 0.0, 0.0, 0.5015], ["Ga", 0.1667, 0.3333, 0.5015], ["Ga", 0.3333, 0.6667, 0.5015], ["Ga", 0.3333, 0.1667, 0.5015], ["Ga", 0.5, 0.5, 0.5015], ["Ga", 0.6667, 0.8333, 0.5015], ["Ga", 0.5, 0.0, 0.5015], ["Ga", 0.6667, 0.3333, 0.5015], ["Ga", 0.8333, 0.6667, 0.5015], ["Ga", 0.8333, 0.1667, 0.5015], ["N", 0.1667, 0.6667, 0.4874], ["N", 0.3333, 1.0, 0.4874], ["N", 0.1667, 0.1667, 0.4874], ["N", 0.3333, 0.5, 0.4874], ["N", 0.5, 0.8333, 0.4874], ["N", 0.5, 0.3333, 0.4874], ["N", 0.6667, 0.6667, 0.4874], ["N", 0.8333, 1.0, 0.4874], ["N", 0.6667, 0.1667, 0.4874], ["N", 0.8333, 0.5, 0.4874], ["N", 0.0, 0.8333, 0.4874], ["N", 1.0, 0.3333, 0.4874], ["Ga", 0.1667, 0.6667, 0.4445], ["Ga", 0.3333, 1.0, 0.4445], ["Ga", 0.1667, 0.1667, 0.4445], ["Ga", 0.3333, 0.5, 0.4445], ["Ga", 0.5, 0.8333, 0.4445], ["Ga", 0.5, 0.3333, 0.4445], ["Ga", 0.6667, 0.6667, 0.4445], ["Ga", 0.8333, 1.0, 0.4445], ["Ga", 0.6667, 0.1667, 0.4445], ["Ga", 0.8333, 0.5, 0.4445], ["Ga", 0.0, 0.8333, 0.4445], ["Ga", 1.0, 0.3333, 0.4445], ["N", 0.0, 0.5, 0.4305], ["N", 0.1667, 0.8333, 0.4305], ["N", 0.0, 0.0, 0.4305], ["N", 0.1667, 0.3333, 0.4305], ["N", 0.3333, 0.6667, 0.4305], ["N", 0.3333, 0.1667, 0.4305], ["N", 0.5, 0.5, 0.4305], ["N", 0.6667, 0.8333, 0.4305], ["N", 0.5, 0.0, 0.4305], ["N", 0.6667, 0.3333, 0.4305], ["N", 0.8333, 0.6667, 0.4305], ["N", 0.8333, 0.1667, 0.4305], ["Ga", 0.0, 0.5, 0.3875], ["Ga", 0.1667, 0.8333, 0.3875], ["Ga", 0.0, 0.0, 0.3875], ["Ga", 0.1667, 0.3333, 0.3875], ["Ga", 0.3333, 0.6667, 0.3875], ["Ga", 0.3333, 0.1667, 0.3875], ["Ga", 0.5, 0.5, 0.3875], ["Ga", 0.6667, 0.8333, 0.3875], ["Ga", 0.5, 0.0, 0.3875], ["Ga", 0.6667, 0.3333, 0.3875], ["Ga", 0.8333, 0.6667, 0.3875], ["Ga", 0.8333, 0.1667, 0.3875], ["N", 0.1667, 0.6667, 0.3735], ["N", 0.3333, 1.0, 0.3735], ["N", 0.1667, 0.1667, 0.3735], ["N", 0.3333, 0.5, 0.3735], ["N", 0.5, 0.8333, 0.3735], ["N", 0.5, 0.3333, 0.3735], ["N", 0.6667, 0.6667, 0.3735], ["N", 0.8333, 1.0, 0.3735], ["N", 0.6667, 0.1667, 0.3735], ["N", 0.8333, 0.5, 0.3735], ["N", 0.0, 0.8333, 0.3735], ["N", 1.0, 0.3333, 0.3735], ["H", 0.3333, 1.0, 0.3511], ["H", 0.1667, 0.1667, 0.3511], ["H", 0.3333, 0.5, 0.3511], ["H", 0.5, 0.8333, 0.3511], ["H", 0.6667, 0.6667, 0.3511], ["H", 0.6667, 0.1667, 0.3511], ["H", 0.8333, 0.5, 0.3511], ["H", 0.0, 0.8333, 0.3511], ["H", 1.0, 0.3333, 0.3511], ["Ga", 0.0021, 0.502, 0.0015], ["Ga", 0.1668, 0.8385, 0.0], ["Ga", 0.0106, 0.0171, 0.9969], ["Ga", 0.1672, 0.3398, 0.0025], ["Ga", 0.3356, 0.6733, 0.998], ["Ga", 0.335, 0.1751, 0.0029], ["Ga", 0.5069, 0.5065, 0.0027], ["Ga", 0.6664, 0.8301, 0.9999], ["Ga", 0.4972, 0.002, 0.0007], ["Ga", 0.6648, 0.3327, 0.0044], ["Ga", 0.8405, 0.6704, 0.9949], ["Ga", 0.8206, 0.1578, 0.9979], ["N", 0.1707, 0.6738, 0.0139], ["N", 0.3333, 0.0055, 0.0138], ["N", 0.1695, 0.176, 0.0155], ["N", 0.3359, 0.5087, 0.0135], ["N", 0.5, 0.836, 0.0137], ["N", 0.4992, 0.3373, 0.0174], ["N", 0.6772, 0.6708, 0.0143], ["N", 0.8353, 0.0, 0.0119], ["N", 0.6643, 0.1636, 0.0154], ["N", 0.8355, 0.5032, 0.0133], ["N", 0.0023, 0.8429, 0.0123], ["N", 0.9918, 0.3265, 0.0134], ["Ga", 0.1682, 0.6683, 0.0569], ["Ga", 0.3334, 0.0004, 0.0571], ["Ga", 0.1661, 0.1667, 0.0577], ["Ga", 0.3342, 0.5018, 0.057], ["Ga", 0.5001, 0.8332, 0.0567], ["Ga", 0.4996, 0.3337, 0.0588], ["Ga", 0.6698, 0.6678, 0.0567], ["Ga", 0.8342, 0.0, 0.0558], ["Ga", 0.6668, 0.1656, 0.0576], ["Ga", 0.8341, 0.5022, 0.0567], ["Ga", 0.9994, 0.8344, 0.0555], ["Ga", 0.9977, 0.3314, 0.0568], ["N", 0.0, 0.5, 0.071], ["N", 0.1667, 0.8333, 0.071], ["N", 0.0, 0.0, 0.071], ["N", 0.1667, 0.3333, 0.071], ["N", 0.3333, 0.6667, 0.071], ["N", 0.3333, 0.1667, 0.071], ["N", 0.5, 0.5, 0.071], ["N", 0.6667, 0.8333, 0.071], ["N", 0.5, 0.0, 0.071], ["N", 0.6667, 0.3333, 0.071], ["N", 0.8333, 0.6667, 0.071], ["N", 0.8333, 0.1667, 0.071], ["Ga", 0.0, 0.5, 0.1139], ["Ga", 0.1667, 0.8333, 0.1139], ["Ga", 0.0, 0.0, 0.1139], ["Ga", 0.1667, 0.3333, 0.1139], ["Ga", 0.3333, 0.6667, 0.1139], ["Ga", 0.3333, 0.1667, 0.1139], ["Ga", 0.5, 0.5, 0.1139], ["Ga", 0.6667, 0.8333, 0.1139], ["Ga", 0.5, 0.0, 0.1139], ["Ga", 0.6667, 0.3333, 0.1139], ["Ga", 0.8333, 0.6667, 0.1139], ["Ga", 0.8333, 0.1667, 0.1139], ["N", 0.1667, 0.6667, 0.128], ["N", 0.3333, 1.0, 0.128], ["N", 0.1667, 0.1667, 0.128], ["N", 0.3333, 0.5, 0.128], ["N", 0.5, 0.8333, 0.128], ["N", 0.5, 0.3333, 0.128], ["N", 0.6667, 0.6667, 0.128], ["N", 0.8333, 1.0, 0.128], ["N", 0.6667, 0.1667, 0.128], ["N", 0.8333, 0.5, 0.128], ["N", 0.0, 0.8333, 0.128], ["N", 1.0, 0.3333, 0.128], ["Ga", 0.1667, 0.6667, 0.1709], ["Ga", 0.3333, 1.0, 0.1709], ["Ga", 0.1667, 0.1667, 0.1709], ["Ga", 0.3333, 0.5, 0.1709], ["Ga", 0.5, 0.8333, 0.1709], ["Ga", 0.5, 0.3333, 0.1709], ["Ga", 0.6667, 0.6667, 0.1709], ["Ga", 0.8333, 1.0, 0.1709], ["Ga", 0.6667, 0.1667, 0.1709], ["Ga", 0.8333, 0.5, 0.1709], ["Ga", 0.0, 0.8333, 0.1709], ["Ga", 1.0, 0.3333, 0.1709], ["N", 0.0, 0.5, 0.1849], ["N", 0.1667, 0.8333, 0.1849], ["N", 0.0, 0.0, 0.1849], ["N", 0.1667, 0.3333, 0.1849], ["N", 0.3333, 0.6667, 0.1849], ["N", 0.3333, 0.1667, 0.1849], ["N", 0.5, 0.5, 0.1849], ["N", 0.6667, 0.8333, 0.1849], ["N", 0.5, 0.0, 0.1849], ["N", 0.6667, 0.3333, 0.1849], ["N", 0.8333, 0.6667, 0.1849], ["N", 0.8333, 0.1667, 0.1849], ["Ga", 0.0, 0.5, 0.2279], ["Ga", 0.1667, 0.8333, 0.2279], ["Ga", 0.0, 0.0, 0.2279], ["Ga", 0.1667, 0.3333, 0.2279], ["Ga", 0.3333, 0.6667, 0.2279], ["Ga", 0.3333, 0.1667, 0.2279], ["Ga", 0.5, 0.5, 0.2279], ["Ga", 0.6667, 0.8333, 0.2279], ["Ga", 0.5, 0.0, 0.2279], ["Ga", 0.6667, 0.3333, 0.2279], ["Ga", 0.8333, 0.6667, 0.2279], ["Ga", 0.8333, 0.1667, 0.2279], ["N", 0.1667, 0.6667, 0.2419], ["N", 0.3333, 1.0, 0.2419], ["N", 0.1667, 0.1667, 0.2419], ["N", 0.3333, 0.5, 0.2419], ["N", 0.5, 0.8333, 0.2419], ["N", 0.5, 0.3333, 0.2419], ["N", 0.6667, 0.6667, 0.2419], ["N", 0.8333, 1.0, 0.2419], ["N", 0.6667, 0.1667, 0.2419], ["N", 0.8333, 0.5, 0.2419], ["N", 0.0, 0.8333, 0.2419], ["N", 1.0, 0.3333, 0.2419], ["H", 0.3333, 1.0, 0.2643], ["H", 0.1667, 0.1667, 0.2643], ["H", 0.3333, 0.5, 0.2643], ["H", 0.5, 0.8333, 0.2643], ["H", 0.6667, 0.6667, 0.2643], ["H", 0.6667, 0.1667, 0.2643], ["H", 0.8333, 0.5, 0.2643], ["H", 0.0, 0.8333, 0.2643], ["H", 1.0, 0.3333, 0.2643], ["N", 0.821, 0.4206, 0.9179], ["Al", 0.748, 0.9683, 0.7335], ["N", 0.0536, 0.9406, 0.6961], ["Al", 0.313, 0.7768, 0.8666], ["O", 0.022, 0.6351, 0.9052], ["O", 0.0382, 0.2895, 0.7073], ["N", 0.9569, 0.4218, 0.6597], ["Al", 0.9958, 0.5086, 0.6953], ["Si", 0.0541, 0.9798, 0.7308], ["Al", 0.0392, 0.8814, 0.9451], ["O", 0.2253, 0.8545, 0.7797], ["Si", 0.8729, 0.5974, 0.924], ["O", 0.4856, 0.6131, 0.9121], ["Si", 0.5299, 0.237, 0.7875], ["O", 0.6311, 0.3326, 0.6577], ["Si", 0.6123, 0.3997, 0.8465], ["Al", 0.1144, 0.4506, 0.7758], ["Si", 0.5009, 0.7216, 0.9365], ["Si", 0.9777, 0.4683, 0.8983], ["N", 0.3721, 0.0403, 0.7081], ["O", 0.8026, 0.5476, 0.7494], ["Si", 0.4737, 0.3183, 0.6675], ["N", 0.2666, 0.2898, 0.9099], ["O", 0.6677, 0.9097, 0.8209], ["Al", 0.4078, 0.4192, 0.8246], ["Al", 0.104, 0.1768, 0.8079], ["Si", 0.8004, 0.556, 0.7137], ["O", 0.1329, 0.4933, 0.8119], ["O", 0.6026, 0.28, 0.9672], ["O", 0.569, 0.8875, 0.9186], ["Si", 0.3304, 0.0093, 0.6707], ["N", 0.4628, 0.4559, 0.6533], ["O", 0.7501, 0.0404, 0.7686], ["N", 0.1837, 0.8377, 0.6609], ["Al", 0.292, 0.0377, 0.8289], ["O", 0.5283, 0.4863, 0.9638], ["O", 0.4641, 0.9621, 0.9583], ["O", 0.7684, 0.7422, 0.8182], ["O", 0.1861, 0.3566, 0.9595], ["O", 0.6524, 0.2957, 0.8679], ["O", 0.4354, 0.9502, 0.6571], ["Si", 0.3529, 0.5094, 0.6666], ["Si", 0.3882, 0.9246, 0.7875], ["Al", 0.1472, 0.8949, 0.8758], ["O", 0.7446, 0.0954, 0.9599], ["O", 0.2494, 0.8733, 0.847], ["Si", 0.8771, 0.8039, 0.8862], ["Al", 0.3, 0.7587, 0.6721], ["N", 0.5495, 0.3615, 0.9169], ["Si", 0.6961, 0.0018, 0.6771], ["N", 0.6318, 0.0254, 0.7092], ["O", 0.9354, 0.3855, 0.8679], ["O", 0.6014, 0.1444, 0.9167], ["N", 0.7811, 0.8731, 0.876], ["O", 0.948, 0.0374, 0.7398], ["Al", 0.071, 0.2189, 0.738], ["N", 0.4126, 0.5776, 0.7004], ["O", 0.0324, 0.8942, 0.9063], ["N", 0.97, 0.8028, 0.8565], ["O", 0.005, 0.1138, 0.6511], ["O", 0.3987, 0.585, 0.8332], ["Si", 0.8734, 0.6899, 0.8291], ["Si", 0.2011, 0.2169, 0.9426], ["Al", 0.7849, 0.2393, 0.8548], ["O", 0.0323, 0.8667, 0.7545], ["Si", 0.4222, 0.5578, 0.7708], ["O", 0.9653, 0.4314, 0.7579], ["O", 0.3467, 0.4161, 0.789], ["O", 0.446, 0.3096, 0.7028], ["N", 0.3251, 0.6667, 0.9506], ["N", 0.2817, 0.5674, 0.7541], ["N", 0.1491, 0.0316, 0.805], ["O", 0.2852, 0.8485, 0.9006], ["N", 0.7844, 0.1586, 0.659], ["O", 0.9166, 0.0623, 0.8162], ["Al", 0.4603, 0.449, 0.9019], ["O", 0.5169, 0.5316, 0.7473], ["O", 0.9841, 0.7225, 0.8027], ["Si", 0.3678, 0.18, 0.7259], ["O", 0.527, 0.6962, 0.7895], ["O", 0.6483, 0.7861, 0.7286], ["N", 0.0695, 0.0579, 0.9562], ["O", 0.7895, 0.6524, 0.9026], ["O", 0.1936, 0.3804, 0.6564], ["Al", 0.0053, 0.2701, 0.6692], ["Si", 0.1698, 0.4937, 0.9452], ["Si", 0.4708, 0.9662, 0.7216], ["O", 0.3756, 0.7989, 0.7093], ["Si", 0.5735, 0.6271, 0.7185], ["N", 0.476, 0.4119, 0.863], ["O", 0.3456, 0.6487, 0.6513], ["O", 0.214, 0.5931, 0.8644], ["Si", 0.6567, 0.3046, 0.906], ["N", 0.9542, 0.649, 0.6961], ["O", 0.3963, 0.81, 0.8078], ["Al", 0.646, 0.9178, 0.8802], ["O", 0.185, 0.8622, 0.9583], ["N", 0.8999, 0.6949, 0.9553], ["O", 0.6846, 0.29, 0.7717], ["Si", 0.5132, 0.3416, 0.9523], ["O", 0.4679, 0.9506, 0.7563], ["N", 0.5289, 0.3457, 0.8137], ["Si", 0.0188, 0.796, 0.6767], ["N", 0.3521, 0.1557, 0.6544], ["Al", 0.8208, 0.8971, 0.8366], ["Si", 0.7724, 0.063, 0.8028], ["Si", 0.2204, 0.4918, 0.8395], ["O", 0.8181, 0.9844, 0.6943], ["O", 0.2475, 0.0843, 0.864], ["O", 0.4886, 0.8141, 0.8587], ["Si", 0.3092, 0.625, 0.7199], ["O", 0.201, 0.146, 0.7323], ["O", 0.4379, 0.2179, 0.7572], ["O", 0.6795, 0.5862, 0.7016], ["O", 0.7272, 0.0924, 0.8749], ["O", 0.1791, 0.5925, 0.6975], ["Al", 0.7673, 0.3052, 0.6741], ["N", 0.9021, 0.8031, 0.6522], ["O", 0.6103, 0.7693, 0.9624], ["Si", 0.8098, 0.4011, 0.7513], ["O", 0.7735, 0.5279, 0.8407], ["N", 0.207, 0.3179, 0.8395], ["O", 0.1024, 0.447, 0.9132], ["Si", 0.612, 0.0384, 0.9389], ["O", 0.054, 0.5041, 0.9639], ["O", 0.0847, 0.2707, 0.7746], ["N", 0.4477, 0.0786, 0.8052], ["O", 0.7758, 0.1955, 0.8177], ["O", 0.3426, 0.2244, 0.9614], ["Al", 0.2683, 0.25, 0.8712], ["Si", 0.0925, 0.8734, 0.7877], ["Al", 0.9311, 0.9605, 0.6727], ["O", 0.6328, 0.8698, 0.6546], ["Si", 0.5001, 0.7598, 0.8208], ["Al", 0.3018, 0.8293, 0.9385], ["N", 0.7995, 0.3901, 0.7113]]}, "structure_after_r2scan": {"lattice_angstrom": [[9.567, 5.524, 0.0], [-9.567, 5.524, 0.0], [0.0, 0.0, 45.592]], "sites_fractional": [["Ga", 0.992, 0.4874, 0.6208], ["Ga", 0.1639, 0.8308, 0.6161], ["Ga", 0.0011, 0.0102, 0.6143], ["Ga", 0.1708, 0.3347, 0.6142], ["Ga", 0.3319, 0.6623, 0.6106], ["Ga", 0.3324, 0.1617, 0.6138], ["Ga", 0.501, 0.4961, 0.6135], ["Ga", 0.661, 0.8351, 0.616], ["Ga", 0.4926, 0.9928, 0.6157], ["Ga", 0.6632, 0.3356, 0.6145], ["Ga", 0.8412, 0.6873, 0.6184], ["Ga", 0.8243, 0.1599, 0.6176], ["N", 0.1585, 0.6589, 0.6032], ["N", 0.3297, 0.9934, 0.6006], ["N", 0.1717, 0.1707, 0.6004], ["N", 0.3347, 0.4982, 0.5992], ["N", 0.4959, 0.8326, 0.6], ["N", 0.4991, 0.3299, 0.5996], ["N", 0.6667, 0.6698, 0.6027], ["N", 0.828, 0.9983, 0.601], ["N", 0.6597, 0.1645, 0.6025], ["N", 0.8339, 0.5071, 0.6046], ["N", 0.0084, 0.8439, 0.6], ["N", 0.9965, 0.3266, 0.6025], ["Ga", 0.1636, 0.6653, 0.5592], ["Ga", 0.3326, 0.9985, 0.5582], ["Ga", 0.1672, 0.1671, 0.558], ["Ga", 0.3333, 0.4989, 0.5572], ["Ga", 0.5006, 0.8344, 0.5577], ["Ga", 0.5, 0.3327, 0.5575], ["Ga", 0.6678, 0.668, 0.5592], ["Ga", 0.8325, 0.0001, 0.5586], ["Ga", 0.6657, 0.1661, 0.559], ["Ga", 0.8346, 0.5024, 0.5601], ["Ga", 0.0014, 0.8346, 0.5582], ["Ga", 0.999, 0.3324, 0.5594], ["N", 0.0, 0.5, 0.5444], ["N", 0.1667, 0.8333, 0.5444], ["N", 0.0, 0.0, 0.5444], ["N", 0.1667, 0.3333, 0.5444], ["N", 0.3333, 0.6667, 0.5444], ["N", 0.3333, 0.1667, 0.5444], ["N", 0.5, 0.5, 0.5444], ["N", 0.6667, 0.8333, 0.5444], ["N", 0.5, 0.0, 0.5444], ["N", 0.6667, 0.3333, 0.5444], ["N", 0.8333, 0.6667, 0.5444], ["N", 0.8333, 0.1667, 0.5444], ["Ga", 0.0, 0.5, 0.5015], ["Ga", 0.1667, 0.8333, 0.5015], ["Ga", 0.0, 0.0, 0.5015], ["Ga", 0.1667, 0.3333, 0.5015], ["Ga", 0.3333, 0.6667, 0.5015], ["Ga", 0.3333, 0.1667, 0.5015], ["Ga", 0.5, 0.5, 0.5015], ["Ga", 0.6667, 0.8333, 0.5015], ["Ga", 0.5, 0.0, 0.5015], ["Ga", 0.6667, 0.3333, 0.5015], ["Ga", 0.8333, 0.6667, 0.5015], ["Ga", 0.8333, 0.1667, 0.5015], ["N", 0.1667, 0.6667, 0.4874], ["N", 0.3333, 1.0, 0.4874], ["N", 0.1667, 0.1667, 0.4874], ["N", 0.3333, 0.5, 0.4874], ["N", 0.5, 0.8333, 0.4874], ["N", 0.5, 0.3333, 0.4874], ["N", 0.6667, 0.6667, 0.4874], ["N", 0.8333, 1.0, 0.4874], ["N", 0.6667, 0.1667, 0.4874], ["N", 0.8333, 0.5, 0.4874], ["N", 0.0, 0.8333, 0.4874], ["N", 1.0, 0.3333, 0.4874], ["Ga", 0.1667, 0.6667, 0.4445], ["Ga", 0.3333, 1.0, 0.4445], ["Ga", 0.1667, 0.1667, 0.4445], ["Ga", 0.3333, 0.5, 0.4445], ["Ga", 0.5, 0.8333, 0.4445], ["Ga", 0.5, 0.3333, 0.4445], ["Ga", 0.6667, 0.6667, 0.4445], ["Ga", 0.8333, 1.0, 0.4445], ["Ga", 0.6667, 0.1667, 0.4445], ["Ga", 0.8333, 0.5, 0.4445], ["Ga", 0.0, 0.8333, 0.4445], ["Ga", 1.0, 0.3333, 0.4445], ["N", 0.0, 0.5, 0.4305], ["N", 0.1667, 0.8333, 0.4305], ["N", 0.0, 0.0, 0.4305], ["N", 0.1667, 0.3333, 0.4305], ["N", 0.3333, 0.6667, 0.4305], ["N", 0.3333, 0.1667, 0.4305], ["N", 0.5, 0.5, 0.4305], ["N", 0.6667, 0.8333, 0.4305], ["N", 0.5, 0.0, 0.4305], ["N", 0.6667, 0.3333, 0.4305], ["N", 0.8333, 0.6667, 0.4305], ["N", 0.8333, 0.1667, 0.4305], ["Ga", 0.0, 0.5, 0.3875], ["Ga", 0.1667, 0.8333, 0.3875], ["Ga", 0.0, 0.0, 0.3875], ["Ga", 0.1667, 0.3333, 0.3875], ["Ga", 0.3333, 0.6667, 0.3875], ["Ga", 0.3333, 0.1667, 0.3875], ["Ga", 0.5, 0.5, 0.3875], ["Ga", 0.6667, 0.8333, 0.3875], ["Ga", 0.5, 0.0, 0.3875], ["Ga", 0.6667, 0.3333, 0.3875], ["Ga", 0.8333, 0.6667, 0.3875], ["Ga", 0.8333, 0.1667, 0.3875], ["N", 0.1667, 0.6667, 0.3735], ["N", 0.3333, 1.0, 0.3735], ["N", 0.1667, 0.1667, 0.3735], ["N", 0.3333, 0.5, 0.3735], ["N", 0.5, 0.8333, 0.3735], ["N", 0.5, 0.3333, 0.3735], ["N", 0.6667, 0.6667, 0.3735], ["N", 0.8333, 1.0, 0.3735], ["N", 0.6667, 0.1667, 0.3735], ["N", 0.8333, 0.5, 0.3735], ["N", 0.0, 0.8333, 0.3735], ["N", 1.0, 0.3333, 0.3735], ["H", 0.3333, 1.0, 0.3511], ["H", 0.1667, 0.1667, 0.3511], ["H", 0.3333, 0.5, 0.3511], ["H", 0.5, 0.8333, 0.3511], ["H", 0.6667, 0.6667, 0.3511], ["H", 0.6667, 0.1667, 0.3511], ["H", 0.8333, 0.5, 0.3511], ["H", 0.0, 0.8333, 0.3511], ["H", 1.0, 0.3333, 0.3511], ["Ga", 0.0024, 0.4997, 0.0014], ["Ga", 0.1672, 0.8361, 0.9999], ["Ga", 0.0106, 0.014, 0.9968], ["Ga", 0.1671, 0.3371, 0.0024], ["Ga", 0.3356, 0.6707, 0.9978], ["Ga", 0.3352, 0.173, 0.0028], ["Ga", 0.507, 0.5043, 0.0025], ["Ga", 0.6655, 0.8274, 0.9998], ["Ga", 0.4977, 0.0003, 0.0002], ["Ga", 0.6644, 0.33, 0.0044], ["Ga", 0.8411, 0.6679, 0.9949], ["Ga", 0.8204, 0.155, 0.9978], ["N", 0.1712, 0.6718, 0.0139], ["N", 0.334, 0.0037, 0.0137], ["N", 0.1698, 0.1739, 0.0154], ["N", 0.3359, 0.5064, 0.0135], ["N", 0.4996, 0.8341, 0.0136], ["N", 0.4992, 0.3352, 0.0175], ["N", 0.677, 0.6685, 0.0143], ["N", 0.8351, 0.9974, 0.012], ["N", 0.6643, 0.161, 0.0154], ["N", 0.8355, 0.5004, 0.0133], ["N", 0.003, 0.8406, 0.0124], ["N", 0.9921, 0.3239, 0.0135], ["Ga", 0.1683, 0.6682, 0.0567], ["Ga", 0.3335, 0.0002, 0.0569], ["Ga", 0.1661, 0.1667, 0.0576], ["Ga", 0.3341, 0.5017, 0.0568], ["Ga", 0.4997, 0.833, 0.0565], ["Ga", 0.4994, 0.3336, 0.0587], ["Ga", 0.6697, 0.6675, 0.0566], ["Ga", 0.8342, 0.9998, 0.0556], ["Ga", 0.6667, 0.1651, 0.0575], ["Ga", 0.834, 0.5019, 0.0565], ["Ga", 0.9995, 0.8343, 0.0555], ["Ga", 0.9976, 0.331, 0.0566], ["N", 0.0, 0.5, 0.071], ["N", 0.1667, 0.8333, 0.071], ["N", 0.0, 0.0, 0.071], ["N", 0.1667, 0.3333, 0.071], ["N", 0.3333, 0.6667, 0.071], ["N", 0.3333, 0.1667, 0.071], ["N", 0.5, 0.5, 0.071], ["N", 0.6667, 0.8333, 0.071], ["N", 0.5, 0.0, 0.071], ["N", 0.6667, 0.3333, 0.071], ["N", 0.8333, 0.6667, 0.071], ["N", 0.8333, 0.1667, 0.071], ["Ga", 0.0, 0.5, 0.1139], ["Ga", 0.1667, 0.8333, 0.1139], ["Ga", 0.0, 0.0, 0.1139], ["Ga", 0.1667, 0.3333, 0.1139], ["Ga", 0.3333, 0.6667, 0.1139], ["Ga", 0.3333, 0.1667, 0.1139], ["Ga", 0.5, 0.5, 0.1139], ["Ga", 0.6667, 0.8333, 0.1139], ["Ga", 0.5, 0.0, 0.1139], ["Ga", 0.6667, 0.3333, 0.1139], ["Ga", 0.8333, 0.6667, 0.1139], ["Ga", 0.8333, 0.1667, 0.1139], ["N", 0.1667, 0.6667, 0.128], ["N", 0.3333, 1.0, 0.128], ["N", 0.1667, 0.1667, 0.128], ["N", 0.3333, 0.5, 0.128], ["N", 0.5, 0.8333, 0.128], ["N", 0.5, 0.3333, 0.128], ["N", 0.6667, 0.6667, 0.128], ["N", 0.8333, 1.0, 0.128], ["N", 0.6667, 0.1667, 0.128], ["N", 0.8333, 0.5, 0.128], ["N", 0.0, 0.8333, 0.128], ["N", 1.0, 0.3333, 0.128], ["Ga", 0.1667, 0.6667, 0.1709], ["Ga", 0.3333, 1.0, 0.1709], ["Ga", 0.1667, 0.1667, 0.1709], ["Ga", 0.3333, 0.5, 0.1709], ["Ga", 0.5, 0.8333, 0.1709], ["Ga", 0.5, 0.3333, 0.1709], ["Ga", 0.6667, 0.6667, 0.1709], ["Ga", 0.8333, 1.0, 0.1709], ["Ga", 0.6667, 0.1667, 0.1709], ["Ga", 0.8333, 0.5, 0.1709], ["Ga", 0.0, 0.8333, 0.1709], ["Ga", 1.0, 0.3333, 0.1709], ["N", 0.0, 0.5, 0.1849], ["N", 0.1667, 0.8333, 0.1849], ["N", 0.0, 0.0, 0.1849], ["N", 0.1667, 0.3333, 0.1849], ["N", 0.3333, 0.6667, 0.1849], ["N", 0.3333, 0.1667, 0.1849], ["N", 0.5, 0.5, 0.1849], ["N", 0.6667, 0.8333, 0.1849], ["N", 0.5, 0.0, 0.1849], ["N", 0.6667, 0.3333, 0.1849], ["N", 0.8333, 0.6667, 0.1849], ["N", 0.8333, 0.1667, 0.1849], ["Ga", 0.0, 0.5, 0.2279], ["Ga", 0.1667, 0.8333, 0.2279], ["Ga", 0.0, 0.0, 0.2279], ["Ga", 0.1667, 0.3333, 0.2279], ["Ga", 0.3333, 0.6667, 0.2279], ["Ga", 0.3333, 0.1667, 0.2279], ["Ga", 0.5, 0.5, 0.2279], ["Ga", 0.6667, 0.8333, 0.2279], ["Ga", 0.5, 0.0, 0.2279], ["Ga", 0.6667, 0.3333, 0.2279], ["Ga", 0.8333, 0.6667, 0.2279], ["Ga", 0.8333, 0.1667, 0.2279], ["N", 0.1667, 0.6667, 0.2419], ["N", 0.3333, 1.0, 0.2419], ["N", 0.1667, 0.1667, 0.2419], ["N", 0.3333, 0.5, 0.2419], ["N", 0.5, 0.8333, 0.2419], ["N", 0.5, 0.3333, 0.2419], ["N", 0.6667, 0.6667, 0.2419], ["N", 0.8333, 1.0, 0.2419], ["N", 0.6667, 0.1667, 0.2419], ["N", 0.8333, 0.5, 0.2419], ["N", 0.0, 0.8333, 0.2419], ["N", 1.0, 0.3333, 0.2419], ["H", 0.3333, 1.0, 0.2643], ["H", 0.1667, 0.1667, 0.2643], ["H", 0.3333, 0.5, 0.2643], ["H", 0.5, 0.8333, 0.2643], ["H", 0.6667, 0.6667, 0.2643], ["H", 0.6667, 0.1667, 0.2643], ["H", 0.8333, 0.5, 0.2643], ["H", 0.0, 0.8333, 0.2643], ["H", 1.0, 0.3333, 0.2643], ["N", 0.82, 0.4127, 0.9183], ["Al", 0.7496, 0.9616, 0.7338], ["N", 0.0566, 0.9357, 0.6965], ["Al", 0.3145, 0.7683, 0.8662], ["O", 0.0241, 0.6262, 0.9067], ["O", 0.0404, 0.2834, 0.7075], ["N", 0.9585, 0.421, 0.6603], ["Al", 0.9985, 0.5036, 0.6968], ["Si", 0.0564, 0.9744, 0.7313], ["Al", 0.0402, 0.8758, 0.9448], ["O", 0.2298, 0.8506, 0.7786], ["Si", 0.8737, 0.5903, 0.9245], ["O", 0.4862, 0.6066, 0.9122], ["Si", 0.5321, 0.228, 0.7881], ["O", 0.632, 0.3296, 0.6579], ["Si", 0.6134, 0.3931, 0.8466], ["Al", 0.1162, 0.4431, 0.7764], ["Si", 0.5009, 0.7154, 0.9364], ["Si", 0.9762, 0.4594, 0.899], ["N", 0.3745, 0.0351, 0.7087], ["O", 0.8016, 0.5371, 0.751], ["Si", 0.4742, 0.3141, 0.6682], ["N", 0.2668, 0.2838, 0.9098], ["O", 0.669, 0.9011, 0.8208], ["Al", 0.4085, 0.4094, 0.8248], ["Al", 0.1059, 0.1683, 0.8082], ["Si", 0.8032, 0.5503, 0.7154], ["O", 0.1332, 0.4854, 0.8125], ["O", 0.5996, 0.2728, 0.9677], ["O", 0.5703, 0.8802, 0.9186], ["Si", 0.331, 0.0047, 0.6714], ["N", 0.4625, 0.4507, 0.6536], ["O", 0.753, 0.0343, 0.7688], ["N", 0.1843, 0.832, 0.6615], ["Al", 0.2949, 0.0306, 0.8291], ["O", 0.5276, 0.4799, 0.964], ["O", 0.4637, 0.9548, 0.9582], ["O", 0.7804, 0.7385, 0.8172], ["O", 0.1862, 0.3506, 0.9597], ["O", 0.6533, 0.2886, 0.8683], ["O", 0.4362, 0.947, 0.6572], ["Si", 0.3532, 0.5049, 0.6671], ["Si", 0.3909, 0.917, 0.7877], ["Al", 0.1517, 0.8863, 0.876], ["O", 0.7427, 0.0881, 0.96], ["O", 0.2535, 0.8662, 0.8468], ["Si", 0.8806, 0.7944, 0.8858], ["Al", 0.3006, 0.753, 0.6729], ["N", 0.549, 0.3545, 0.9171], ["Si", 0.7006, 0.9995, 0.6775], ["N", 0.6349, 0.0203, 0.7095], ["O", 0.9351, 0.377, 0.8685], ["O", 0.5991, 0.137, 0.9169], ["N", 0.7847, 0.8643, 0.8753], ["O", 0.9494, 0.0314, 0.7398], ["Al", 0.0717, 0.213, 0.7384], ["N", 0.4153, 0.5733, 0.7008], ["O", 0.0345, 0.8864, 0.9063], ["N", 0.9749, 0.7877, 0.8573], ["O", 0.0049, 0.1055, 0.6511], ["O", 0.3996, 0.5763, 0.8334], ["Si", 0.8806, 0.6819, 0.8291], ["Si", 0.2005, 0.2109, 0.9423], ["Al", 0.7843, 0.2306, 0.8554], ["O", 0.0325, 0.8601, 0.7547], ["Si", 0.4231, 0.5489, 0.7713], ["O", 0.9671, 0.4223, 0.7581], ["O", 0.3483, 0.4072, 0.7893], ["O", 0.448, 0.3044, 0.7035], ["N", 0.3252, 0.6608, 0.9506], ["N", 0.2835, 0.5598, 0.7546], ["N", 0.1522, 0.0244, 0.8051], ["O", 0.2847, 0.8407, 0.9003], ["N", 0.7902, 0.1577, 0.6596], ["O", 0.9184, 0.0552, 0.8162], ["Al", 0.4597, 0.4417, 0.9019], ["O", 0.5173, 0.5233, 0.7476], ["O", 0.9926, 0.7144, 0.8028], ["Si", 0.3699, 0.1744, 0.7266], ["O", 0.5291, 0.6871, 0.7898], ["O", 0.6487, 0.7795, 0.7291], ["N", 0.0695, 0.0517, 0.9563], ["O", 0.791, 0.645, 0.9031], ["O", 0.1934, 0.3767, 0.6563], ["Al", 0.0057, 0.2655, 0.6696], ["Si", 0.1699, 0.4872, 0.9452], ["Si", 0.474, 0.9611, 0.7221], ["O", 0.3777, 0.7941, 0.7097], ["Si", 0.5756, 0.6206, 0.7191], ["N", 0.4754, 0.402, 0.8632], ["O", 0.3471, 0.6449, 0.6516], ["O", 0.216, 0.5845, 0.8649], ["Si", 0.6557, 0.2976, 0.9062], ["N", 0.9599, 0.6456, 0.699], ["O", 0.3958, 0.7996, 0.8076], ["Al", 0.6494, 0.9094, 0.8798], ["O", 0.1865, 0.8575, 0.9584], ["N", 0.9021, 0.6898, 0.9557], ["O", 0.6862, 0.2785, 0.7721], ["Si", 0.512, 0.3353, 0.9523], ["O", 0.4734, 0.9443, 0.7567], ["N", 0.5304, 0.3372, 0.814], ["Si", 0.0194, 0.7877, 0.6783], ["N", 0.3531, 0.1514, 0.6549], ["Al", 0.8215, 0.8885, 0.8359], ["Si", 0.7742, 0.0555, 0.8031], ["Si", 0.2218, 0.4829, 0.8398], ["O", 0.8201, 0.9776, 0.6943], ["O", 0.2513, 0.0766, 0.8645], ["O", 0.4906, 0.8058, 0.8587], ["Si", 0.3121, 0.6205, 0.7207], ["O", 0.2033, 0.1407, 0.7328], ["O", 0.4407, 0.2107, 0.7577], ["O", 0.6829, 0.5799, 0.7027], ["O", 0.728, 0.0844, 0.8757], ["O", 0.1822, 0.5865, 0.6979], ["Al", 0.7696, 0.3033, 0.6746], ["N", 0.9007, 0.7899, 0.6539], ["O", 0.6084, 0.7627, 0.9627], ["Si", 0.8108, 0.3916, 0.7519], ["O", 0.7742, 0.5206, 0.8406], ["N", 0.2075, 0.3096, 0.8398], ["O", 0.0998, 0.436, 0.9137], ["Si", 0.6114, 0.0305, 0.9386], ["O", 0.0562, 0.4993, 0.9642], ["O", 0.0863, 0.2632, 0.7751], ["N", 0.4504, 0.0697, 0.8057], ["O", 0.7762, 0.1865, 0.8184], ["O", 0.3416, 0.2191, 0.9615], ["Al", 0.2699, 0.242, 0.8713], ["Si", 0.096, 0.8666, 0.7877], ["Al", 0.9327, 0.9522, 0.6729], ["O", 0.6367, 0.8705, 0.6542], ["Si", 0.5002, 0.7505, 0.8208], ["Al", 0.3008, 0.8228, 0.9381], ["N", 0.8006, 0.3842, 0.712]]}, "definitions": "The barrier for holes is the channel's valence edge less the insulator's, and that for electrons is the insulator's conduction edge less the channel's. By our own rule, the glass's valence edge passes over one filled level for every 20 anions, which in oxides usually puts it 0.2 to 0.7 eV under the highest, and with nitrogen can put it further. Its conduction edge passes over up to as many empty levels that are spread over fewer than ten atoms.", "run_times": ["r²SCAN and HSE06 on the channel's crystal (4 atoms): 11 s on 16 vCPUs (Intel Xeon).", "melt, quench and vibrations of the glass with PET-MAD, 6 runs (123 atoms): 1,863 to 3,898 s each on 4 vCPUs (AMD EPYC).", "r²SCAN relaxation of the glass in the DFT code, 6 runs (123 atoms): 107 to 436 s each on 16 vCPUs (AMD EPYC, Intel Xeon).", "levels of the glass in the DFT code, once with HSE06 and twice with dielectric-dependent PBE0, 6 runs (123 atoms): 166 to 406 s each on 16 vCPUs (AMD EPYC, Intel Xeon).", "melt and quench of the insulator on the channel with PET-MAD, 10 runs (304 atoms): 1,419 to 1,683 s each on 16 vCPUs (AMD EPYC).", "r²SCAN relaxation of the stack in the DFT code, 10 runs (394 atoms): 332 to 1,007 s each on 16 vCPUs (Intel Xeon)."]}